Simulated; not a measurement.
{"material": "amorphous Hf₈₂Zr₁₀La₈ oxynitride with 42% N", "nominal_atomic_percent": {"Hf": 31.3, "La": 3.05, "N": 25.97, "O": 35.86, "Zr": 3.82}, "how_its_cells_were_made": "The learned potential PET-MAD-S 1.6 cooled 6 melts of about 99 atoms (starting temperature 4500 K) at 98 to 99 K/ps, with its pressure corrected to DFT's, to 45% of their starting temperature, and then to 300 K in a few ps. VASP, in r²SCAN+rVV10 without spin, then relaxed each glass's atoms and volume at 0 K. Springs kept the hot anions from pairing. So fast a quench leaves more disorder than a real glass has, and the composition may really crystallise or unmix.", "cell": "Number 6 of 6. One cell's values scatter about the glass's.", "atoms_in_the_cell": {"Hf": 32, "La": 3, "N": 27, "O": 36, "Zr": 4}, "structure": {"method": "A learned potential's quench, last relaxed in r²SCAN+rVV10 by our DFT code.", "cubic_cell_side_angstrom": 10.998, "positions_angstrom": {"Hf": [[0.06, 6.93, 3.96], [4.16, 2.72, 3.53], [3.09, 5.99, 5.77], [8.43, 6.62, 2.32], [6.81, 5.82, 5.71], [3.03, 8.72, 2.74], [4.98, 5.73, 2.96], [4.45, 10.58, 8.83], [9.54, 6.0, 9.78], [10.2, 4.75, 6.23], [7.04, 3.51, 0.78], [10.24, 3.96, 1.38], [10.4, 2.56, 9.63], [9.04, 0.95, 2.11], [2.02, 9.45, 6.27], [7.4, 8.66, 7.91], [2.4, 5.79, 1.12], [10.87, 8.86, 1.55], [3.87, 2.91, 10.22], [6.07, 8.44, 3.46], [10.32, 10.06, 8.93], [10.09, 1.54, 6.35], [7.17, 0.93, 9.79], [1.62, 4.86, 9.15], [1.43, 3.82, 4.06], [4.97, 8.62, 0.33], [1.11, 0.42, 4.04], [1.97, 1.17, 7.95], [9.26, 9.54, 4.71], [4.35, 3.4, 6.8], [7.43, 2.84, 4.14], [7.75, 3.47, 8.12]], "La": [[1.69, 0.79, 0.64], [5.3, 6.02, 8.97], [5.98, 0.37, 5.7]], "N": [[10.79, 4.52, 10.47], [3.11, 4.74, 10.57], [0.25, 9.64, 10.68], [1.62, 2.77, 9.29], [4.27, 7.56, 3.96], [3.0, 3.3, 5.24], [3.28, 5.04, 7.63], [9.52, 8.19, 3.17], [4.3, 6.79, 1.26], [9.74, 3.23, 7.59], [1.29, 7.45, 2.39], [8.31, 2.7, 9.99], [10.01, 0.27, 3.91], [3.98, 1.89, 1.01], [6.89, 6.5, 3.66], [4.03, 1.92, 8.25], [6.43, 7.21, 7.05], [1.04, 0.56, 6.08], [4.94, 9.6, 2.19], [10.88, 5.81, 8.0], [0.87, 9.0, 8.02], [1.07, 5.56, 5.19], [5.96, 3.71, 2.65], [10.76, 0.92, 8.36], [5.58, 10.71, 10.62], [10.48, 1.92, 0.82], [9.23, 7.98, 8.94]], "O": [[8.33, 5.08, 0.84], [9.06, 9.52, 6.8], [7.88, 5.33, 9.02], [10.81, 3.05, 5.08], [9.89, 5.46, 3.07], [4.02, 8.61, 9.35], [6.08, 4.44, 7.32], [7.21, 1.43, 0.86], [2.93, 9.19, 0.64], [4.93, 5.26, 5.15], [4.55, 0.82, 3.64], [9.53, 7.35, 0.54], [0.15, 8.59, 5.32], [1.09, 10.27, 2.29], [3.24, 4.71, 2.96], [8.17, 1.52, 5.69], [9.38, 6.58, 5.75], [8.34, 10.37, 9.53], [7.19, 0.97, 3.29], [8.69, 3.02, 2.52], [1.53, 6.78, 10.41], [1.93, 1.97, 3.12], [1.04, 4.4, 2.06], [6.76, 1.72, 8.04], [9.0, 10.11, 1.27], [6.11, 10.17, 7.76], [5.72, 3.8, 10.31], [2.46, 9.86, 4.32], [8.17, 4.25, 5.55], [7.18, 9.51, 4.73], [5.63, 2.65, 5.18], [6.99, 8.08, 1.45], [6.58, 8.07, 9.83], [3.45, 10.61, 7.01], [2.48, 10.91, 9.49], [2.87, 7.72, 6.55]], "Zr": [[8.2, 8.78, 10.9], [1.95, 8.65, 9.83], [10.45, 7.64, 7.23], [5.45, 0.58, 1.73]]}}, "density": {"method": "The volume that VASP's r²SCAN+rVV10 gave after the learned potential's quench.", "known_error": "It was 4% from the measured density (root mean square) in 45 oxide glasses and dense films.", "g_per_cm3": 9.3}, "thermal_conductivity": {"method": "Calculated by the harmonic theory of Allen and Feldman, in r²SCAN+rVV10 without spin, by our plane-wave PAW DFT code. That relaxed the cell's atoms again at its volume, to 0.003 eV/Å, and found its force constants by perturbation theory, at 500 eV and Γ. They were interpolated to 4×4×4 wavevectors, with the long-ranged forces of the Born charges. A mode's diffusivity sums its couplings to the others by the heat flux, and we gave that sum's delta function a Gaussian's standard deviation of 1.1 meV, which is four spacings of the lower half of the modes. The modes have Bose–Einstein statistics, and the structure is frozen at every temperature. Anharmonicity, the long free paths of sound waves, any electrons' heat and a film's interfaces are left out.", "known_error": "It usually reads low, and it failed its check on films. For about 55 bulk oxide glasses at room temperature, it gave a median 0.8 of the measured value, and 0.65 to 1.1 for eight in ten. About a quarter of those were measured as diffusivities, which we multiplied by our own heat capacities. For 19 oxide and nitride films the median was 0.8 too, but that range was 0.5 to 1.6, and it predicted the changes between one laboratory's films no better than assuming none. In–Zn and In–Ga–Zn oxides read 0.45 to 0.75, and no oxide of Hf or Zr could be checked. Other temperatures are nearly unchecked, and the cold values can be much lower still, as Si₃N₄'s was at 100 K.", "at_300_k_w_per_m_k": 0.794, "along_x_y_and_z_at_300_k_w_per_m_k": [0.803, 0.784, 0.795], "by_temperature_w_per_m_k": {"100 K": 0.405, "150 K": 0.546, "200 K": 0.655, "250 K": 0.736, "300 K": 0.794, "400 K": 0.867, "500 K": 0.908, "600 K": 0.932}}, "dielectric_response": {"method": "Perturbation theory in r²SCAN+rVV10 by our DFT code, on a shifted 2×2×2 mesh, with the ions' part from the harmonic modes at Γ. One soft mode can dominate that part in a cell.", "known_error": "These weren't themselves checked against measurements. In 356 oxide cells both constants were a median 2% above those of a method in VASP, whose static constant erred by about 25% against measured oxides. That one was 1.6 to 1.8 times too high for five of nine films with much La or Zr, and only 0.4 to 0.6 of the four highest measured constants, those of Nb₂O₅, SrTa₂O₆, LaLuO₃ and a bismuth borate.", "electronic_dielectric_constant": 5.88, "static_dielectric_constant": 26.7, "mean_born_charges_e": {"Hf": 4.88, "La": 4.4, "N": -3.37, "O": -2.74, "Zr": 5.04}}, "run_times": ["r²SCAN+rVV10 relaxation, perturbation theory with a field and Allen–Feldman sums in our DFT code (102 atoms): 934 s on 16 vCPUs (AMD EPYC)."]}